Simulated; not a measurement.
{"formula": "C12H12N2O2", "space_group": "C2/c", "property": "spin–orbit splittings at the band edges", "method": {"name": "r²SCAN with spin–orbit coupling", "program": "dft", "known_error": "In our tests on 11 semiconductors with no atom heavier than tellurium, r²SCAN's split-off energies were typically 5% under the measured ones (in Carrier and Wei, arXiv:cond-mat/0403409), while its gaps are usually too narrow, and its spin splittings have had only one test against measurement (Sakano et al., arXiv:1205.3005)."}, "notes": ["The bands, and so the gap, were made self-consistent with spin–orbit coupling, with no atom moved.", "The crystal has an inversion, which with time reversal keeps every level twofold, so no band's spins are split.", "Coordinates of k are in the reciprocal axes of the conventional cell.", "The remaining notes are on the crystal's structure and ground state.", "In a crystal of molecules, the gap in r²SCAN+rVV10 was typically 35 to 45% narrower than by G₀W₀ in our tests."], "values": {"r²SCAN_gap_without_the_coupling_eV": 2.84, "r²SCAN_gap_with_the_coupling_eV": 2.84, "valence_top_at": "zone-boundary point k = (0.5, 0.5, 0)", "conduction_bottom_at": "zone-boundary point k = (1, 0, 0)", "valence_spin_splitting_meV": 0, "valence_spin_splitting_coefficient_α_eV_Å": 0, "conduction_spin_splitting_meV": 0, "conduction_spin_splitting_coefficient_α_eV_Å": 0}, "structure": {"cell": {"a": 10.766, "b": 8.996, "c": 10.351, "beta": 105.93}, "sites": [["C", "8f", 0.033, 0.159, 0.3222], ["C", "8f", 0.0731, 0.2844, 0.5298], ["C", "8f", 0.1143, 0.0454, 0.3844], ["C", "8f", 0.1572, 0.1742, 0.5916], ["C", "8f", 0.1786, 0.0492, 0.5209], ["C", "8f", 0.2303, 0.4288, 0.9131], ["H", "8f", 0.0538, 0.3851, 0.5788], ["H", "8f", 0.1306, 0.0454, 0.8222], ["H", "8f", 0.1534, 0.4738, 0.8305], ["H", "8f", 0.2112, 0.1885, 0.6958], ["H", "8f", 0.1879, 0.3763, 0.986], ["H", "8f", 0.219, 0.1572, 0.1276], ["O", "8f", 0.0765, 0.3749, 0.1568], ["N", "8f", 0.0084, 0.2756, 0.3972]], "relaxed_in": "r²SCAN+rVV10", "starting_structure": "a measured one from the Crystallography Open Database"}, "ground_state": {"method": "r²SCAN+rVV10", "program": "dft", "energy_above_hull_meV_per_atom": 303, "magnetic_order": "none"}, "notes_on_the_results": {"notes": ["Without the coupling, neither edge is a threefold level that lies clear of the other bands, so no split-off energy is given.", "The remaining notes are on the crystal's structure and ground state.", "Its volume ends 6% smaller than in the measured structure from which it began. The calculation leaves out thermal and zero-point expansion."]}, "run_times": {"this_property": ["r²SCAN single point, 2 runs (56 atoms): 8 s (24 k-points) and 16 s (96 k-points) on 16 vCPUs (Intel Xeon).", "r²SCAN single point with band energies, 2 runs (56 atoms, 24 k-points): 7 s (bands at 13 k-points) and 15 s (bands at 43 k-points) on 16 vCPUs (Intel Xeon).", "r²SCAN+SOC single point with band energies (56 atoms, 24 k-points, with a search for the band edges over many further k-points): 14 s on 16 vCPUs (Intel Xeon).", "Together these used 16 vCPU-minutes."]}}